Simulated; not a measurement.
{"material": "amorphous SiO₂/largely crystalline HfO₂ with an oxide layer of 75% Lu and 25% Ga", "family": "dipole layers between amorphous silica and largely crystalline hafnia", "design": {"dopant": "Ga", "codopant": "Lu", "share": 75}, "added_cations_1e14_per_cm2": {"Ga": 1.81, "Lu": 5.44}, "method": "Learned potentials made this structure. NEP89 quenched the two films, and PET-MAD relaxed them, and then, with every mass set to 25 u, melted the middle of the stack at 5000 K, held it at 3200 K for 4.5 ps, cooled it to 1400 K in 9 ps and then to 100 K, and relaxed it. r²SCAN at 500 eV (PAW, Γ point, dipole correction) then relaxed it for up to 12 steps, towards 0.12 eV/Å. Atoms tagged 0 stayed where the potentials put them, and those tagged 2 moved as one body. The undoped stacks' and crystalline oxides' values were calculated beforehand in the DFT code, with the same PAW files. A threshold shift is the vacuum step of a blank, which is the same stack with a layer of HfO₂, less this stack's.", "check_against_measurements": "This method missed its check: for six elements, differences between mean shifts were 0.32 V off, where 0.25 was allowed and predicting no change gives 0.44. That supports a large change's direction, and not its size. The other quantities are unchecked. No measured shift was compared for Ga. No measured shift was compared for Lu.", "limits": "There is no silicon channel, gate metal or fixed charge, and the layer was put at the interface by hand. The potentials have no explicit long-range electrostatics. PET-MAD's energies favour large dipoles more than r²SCAN's do, so it probably exaggerates differences between layers. The slab's free faces can set its gap. The melt's height is fixed by an assumed volume for each oxide, which the added thickness mostly repeats.", "note": "This is one small glass. Its step scatters from glass to glass by 0.6 to 1.2 V, depending on the layer, so only the mean of many is a prediction. A state's shares are as the DFT code divides it among the atoms, and another division would give other shares.", "zero_of_the_shifts": "The blank only adds HfO₂ to HfO₂, which should shift nothing, yet its vacuum step lies 0.26 ± 0.05 V from that of the stack with no layer, for an unknown cause. So the zero of these shifts is unsure by about that much, and those from the blank were mostly more negative than the measured ones. This layer's mean shift is negative from the blank and positive from the stack with no layer, so the calculation doesn't show which way it moves a threshold.", "threshold_shift_of_all_cells_V": {"mean": -0.138, "standard_error": 0.07, "cells": 128, "mean_from_the_stack_with_no_layer": 0.127}, "r2SCAN": {"vacuum_step_hafnia_less_silica_eV": -1.171, "slab_gap_eV": 3.903, "highest_filled_state_shares": {"Si": 0.0, "O": 0.95, "Hf": 0.03, "Lu": 0.01, "Ga": 0.01}, "lowest_empty_state_shares": {"Si": 0.01, "O": 0.47, "Hf": 0.45, "Lu": 0.05, "Ga": 0.02}, "threshold_shift_V": -0.302, "largest_force_left_eV_per_angstrom": 0.116, "dopants": {"Ga": {"effective_coordination_number": 3.85, "oxygen_bond_angstrom": 1.844, "share_of_its_oxygens_on_Si": 0.25, "share_of_its_oxygens_on_Hf": 0.5}, "Lu": {"effective_coordination_number": 5.01, "oxygen_bond_angstrom": 2.197, "share_of_its_oxygens_on_Si": 0.39, "share_of_its_oxygens_on_Hf": 0.57}}, "Si_O_Si_bridges": 43, "oxygens_on_one_Si": 10, "O_O_bonds": 0}, "structure_from_the_learned_potentials": {"cell_angstrom": [10.5, 10.5, 29.0], "elements": "Si Si O O O O O Si O O Si O O O Si O O O Si O O Si Si O O O O Si O O O O Si O Si O Si O Si O O O O O Si O Si Si Si O O Si Si O O O O O O Si O O O O O Si O Si Si O Si O O O O Hf O Hf Hf Hf O O O O O O Hf Hf Hf O O O Hf Hf Hf O O O O O Hf O O O O Hf Hf O O Hf O Hf O O O Hf Hf O O O Hf Hf O O Hf O Hf Hf O Hf O Hf O O O O O O O O O O O O Lu O O Lu O Ga Lu Ga O Lu O Lu O O O O O O Lu O", "tags": "00011101010000001100100100011011000111101101111110000000010110110001011022212212211211211212211211212222111122221212121212111122212211111111222211111111111111111111", "positions_angstrom": [[7.484, 8.54, 6.326], [7.099, 0.85, 6.315], [1.597, 6.34, 5.984], [5.579, 9.869, 11.917], [5.312, 3.924, 12.179], [8.327, 10.184, 11.644], [4.735, 9.194, 8.993], [1.856, 9.408, 11.64], [6.748, 2.186, 5.449], [0.455, 10.16, 11.331], [2.865, 2.581, 6.451], [6.34, 3.605, 7.559], [8.898, 7.745, 6.373], [1.711, 3.65, 6.015], [1.023, 4.974, 6.626], [5.766, 0.5, 7.215], [4.235, 6.199, 11.526], [9.559, 4.292, 18.844], [5.43, 6.338, 6.09], [4.28, 2.982, 5.811], [6.715, 1.718, 11.69], [6.027, 9.98, 8.465], [9.657, 0.68, 8.145], [9.769, 2.46, 11.583], [5.428, 6.012, 7.705], [2.886, 7.628, 7.941], [1.308, 4.886, 8.228], [5.193, 2.361, 11.889], [1.544, 6.318, 10.494], [9.919, 5.189, 6.434], [6.744, 0.221, 9.661], [8.918, 5.06, 14.27], [6.574, 5.019, 8.342], [10.076, 2.051, 8.94], [5.82, 3.424, 6.018], [3.262, 4.395, 10.125], [6.805, 0.15, 11.239], [4.705, 1.475, 13.218], [2.769, 5.464, 11.252], [6.456, 7.503, 5.66], [1.61, 2.517, 10.326], [10.196, 4.554, 10.086], [7.07, 8.876, 7.874], [2.042, 5.104, 12.664], [5.691, 5.361, 11.458], [6.274, 5.0, 9.948], [8.56, 3.645, 14.966], [4.377, 10.347, 12.956], [9.597, 9.45, 10.755], [3.097, 2.569, 8.051], [2.08, 8.963, 5.855], [1.762, 10.338, 6.685], [2.645, 7.499, 6.336], [8.332, 1.097, 7.335], [2.472, 10.2, 8.129], [7.482, 9.965, 5.515], [10.321, 6.966, 8.385], [2.504, 8.78, 10.305], [4.007, 6.961, 5.647], [0.536, 5.765, 9.334], [2.927, 10.455, 12.23], [2.395, 1.121, 5.931], [9.437, 9.971, 9.225], [4.258, 2.083, 10.553], [0.201, 0.15, 7.015], [9.241, 6.435, 7.263], [7.943, 5.784, 7.955], [0.012, 2.9, 10.258], [3.154, 8.936, 8.863], [9.632, 7.908, 11.115], [3.05, 2.848, 9.683], [5.884, 4.93, 5.362], [5.636, 4.332, 21.621], [5.638, 7.833, 21.615], [8.164, 0.839, 21.815], [8.308, 10.131, 18.303], [8.161, 7.837, 21.812], [4.38, 0.833, 23.198], [5.643, 0.75, 19.48], [9.629, 4.335, 23.21], [2.91, 7.83, 21.806], [4.486, 9.682, 19.116], [1.314, 6.082, 19.998], [0.389, 0.846, 21.617], [1.125, 5.096, 16.944], [8.002, 3.388, 16.472], [4.381, 4.331, 23.204], [3.405, 2.411, 17.173], [0.741, 8.003, 19.452], [5.67, 2.585, 23.578], [7.442, 0.181, 14.502], [0.385, 4.333, 21.627], [9.63, 7.836, 23.199], [8.008, 3.18, 18.477], [1.029, 4.484, 18.911], [3.23, 2.579, 23.633], [4.193, 2.108, 19.141], [10.28, 0.087, 14.226], [0.421, 9.588, 23.561], [7.074, 9.815, 19.918], [1.798, 9.584, 22.094], [0.387, 7.832, 21.617], [2.914, 0.836, 21.808], [3.231, 9.581, 23.619], [9.573, 0.203, 16.684], [0.463, 1.199, 15.706], [4.857, 4.052, 19.621], [6.235, 4.519, 18.294], [8.48, 6.091, 23.632], [9.633, 0.837, 23.202], [5.64, 0.843, 21.619], [1.794, 2.583, 22.107], [2.592, 7.83, 18.604], [5.669, 9.584, 23.566], [1.754, 9.747, 20.005], [7.046, 6.085, 22.104], [0.547, 0.85, 19.479], [8.161, 4.336, 21.824], [10.399, 7.609, 17.724], [3.231, 6.086, 23.63], [4.385, 7.622, 19.441], [7.048, 9.588, 22.102], [1.434, 2.657, 19.835], [1.629, 0.828, 17.583], [5.132, 5.409, 16.576], [9.246, 1.566, 18.906], [4.378, 7.83, 23.194], [1.793, 6.08, 22.106], [8.482, 9.586, 23.63], [8.686, 9.389, 15.21], [0.42, 6.088, 23.578], [7.046, 2.587, 22.109], [2.157, 8.429, 16.025], [9.966, 2.745, 14.846], [4.365, 0.726, 16.62], [3.544, 5.762, 15.323], [6.699, 2.639, 20.026], [7.734, 8.921, 16.856], [7.472, 2.801, 14.114], [4.293, 5.855, 20.197], [8.482, 2.586, 23.638], [5.669, 6.084, 23.57], [0.422, 2.583, 23.581], [2.91, 4.332, 21.821], [8.842, 1.442, 13.098], [4.304, 9.319, 14.158], [4.889, 3.308, 16.165], [3.086, 9.68, 17.448], [5.046, 7.063, 17.723], [7.536, 6.315, 13.969], [3.024, 7.626, 14.317], [1.028, 6.94, 16.508], [0.928, 6.532, 14.682], [6.217, 1.624, 15.69], [3.282, 4.239, 18.217], [1.86, 4.577, 14.86], [6.426, 6.003, 15.327], [1.636, 8.199, 12.707], [6.867, 1.173, 17.822], [2.055, 2.546, 15.633], [9.857, 9.574, 19.429], [8.754, 7.742, 13.986], [10.454, 6.834, 12.785], [6.79, 6.137, 12.313]]}, "structure_after_r2SCAN": {"cell_angstrom": [10.5, 10.5, 29.0], "elements": "Si Si O O O O O Si O O Si O O O Si O O O Si O O Si Si O O O O Si O O O O Si O Si O Si O Si O O O O O Si O Si Si Si O O Si Si O O O O O O Si O O O O O Si O Si Si O Si O O O O Hf O Hf Hf Hf O O O O O O Hf Hf Hf O O O Hf Hf Hf O O O O O Hf O O O O Hf Hf O O Hf O Hf O O O Hf Hf O O O Hf Hf O O Hf O Hf Hf O Hf O Hf O O O O O O O O O O O O Lu O O Lu O Ga Lu Ga O Lu O Lu O O O O O O Lu O", "tags": "00011101010000001100100100011011000111101101111110000000010110110001011022212212211211211212211211212222111122221212121212111122212211111111222211111111111111111111", "positions_angstrom": [[7.484, 8.54, 6.326], [7.099, 0.85, 6.315], [1.597, 6.34, 5.984], [5.602, 9.98, 12.045], [5.36, 4.062, 12.158], [8.349, 10.266, 11.614], [4.735, 9.194, 8.993], [1.865, 9.513, 11.609], [6.748, 2.186, 5.449], [0.469, 10.248, 11.249], [2.865, 2.581, 6.451], [6.34, 3.605, 7.559], [8.898, 7.745, 6.373], [1.711, 3.65, 6.015], [1.023, 4.974, 6.626], [5.766, 0.5, 7.215], [4.29, 6.321, 11.39], [9.625, 4.825, 18.877], [5.43, 6.338, 6.09], [4.28, 2.982, 5.811], [6.736, 1.814, 11.652], [6.027, 9.98, 8.465], [9.657, 0.68, 8.145], [9.806, 2.575, 11.519], [5.428, 6.012, 7.705], [2.886, 7.628, 7.941], [1.308, 4.886, 8.228], [5.24, 2.503, 11.84], [1.583, 6.38, 10.425], [9.919, 5.189, 6.434], [6.696, 0.216, 9.692], [9.12, 5.269, 13.845], [6.574, 5.019, 8.342], [10.076, 2.051, 8.94], [5.82, 3.424, 6.018], [3.331, 4.485, 10.016], [6.809, 0.224, 11.27], [4.716, 1.665, 13.181], [2.845, 5.558, 11.138], [6.456, 7.503, 5.66], [1.641, 2.629, 10.3], [10.193, 4.612, 10.048], [7.07, 8.876, 7.874], [2.158, 5.17, 12.549], [5.739, 5.482, 11.398], [6.312, 4.994, 9.933], [8.883, 3.906, 14.708], [4.377, 10.548, 13.009], [9.599, 9.501, 10.734], [3.097, 2.569, 8.051], [2.08, 8.963, 5.855], [1.762, 10.338, 6.685], [2.645, 7.499, 6.336], [8.332, 1.097, 7.335], [2.472, 10.2, 8.129], [7.482, 9.965, 5.515], [10.321, 6.966, 8.385], [2.532, 8.834, 10.314], [4.007, 6.961, 5.647], [0.55, 5.798, 9.313], [2.95, 10.544, 12.226], [2.395, 1.121, 5.931], [9.408, 9.971, 9.197], [4.291, 2.186, 10.531], [0.201, 0.15, 7.015], [9.241, 6.435, 7.263], [7.943, 5.784, 7.955], [0.044, 2.972, 10.193], [3.154, 8.936, 8.863], [9.653, 7.961, 11.073], [3.083, 2.928, 9.652], [5.884, 4.93, 5.362], [5.957, 4.784, 21.379], [5.959, 8.284, 21.372], [8.485, 1.29, 21.573], [8.592, 10.574, 18.117], [8.482, 8.289, 21.57], [4.7, 1.284, 22.956], [5.885, 1.164, 19.243], [9.95, 4.786, 22.968], [3.23, 8.281, 21.563], [4.778, 10.1, 18.782], [1.675, 6.514, 19.791], [0.71, 1.297, 21.375], [1.331, 5.26, 16.891], [8.512, 3.905, 16.267], [4.702, 4.782, 22.962], [3.687, 2.801, 16.999], [1.049, 8.416, 19.244], [5.99, 3.036, 23.336], [7.586, 0.33, 14.378], [0.706, 4.784, 21.385], [9.951, 8.287, 22.957], [8.271, 3.6, 18.228], [1.05, 4.896, 18.876], [3.551, 3.03, 23.391], [4.451, 2.552, 18.97], [10.495, 0.238, 14.061], [0.742, 10.039, 23.319], [7.354, 10.274, 19.705], [2.119, 10.035, 21.852], [0.708, 8.283, 21.374], [3.234, 1.287, 21.566], [3.552, 10.032, 23.377], [9.746, 0.597, 16.437], [0.74, 1.411, 15.481], [5.212, 4.481, 19.372], [6.568, 4.932, 18.018], [8.801, 6.542, 23.39], [9.954, 1.288, 22.959], [5.961, 1.294, 21.377], [2.115, 3.034, 21.865], [2.851, 8.299, 18.366], [5.99, 10.035, 23.324], [2.056, 10.173, 19.819], [7.367, 6.537, 21.861], [0.898, 1.232, 19.198], [8.482, 4.787, 21.582], [10.567, 7.728, 17.687], [3.552, 6.537, 23.387], [4.652, 8.056, 19.15], [7.369, 10.039, 21.86], [1.737, 3.092, 19.515], [1.924, 1.005, 17.314], [5.275, 5.727, 16.41], [9.596, 2.021, 18.637], [4.699, 8.282, 22.951], [2.114, 6.531, 21.864], [8.803, 10.038, 23.388], [8.886, 9.607, 15.101], [0.741, 6.539, 23.336], [7.366, 3.038, 21.867], [2.139, 8.629, 15.859], [10.27, 2.982, 14.573], [4.664, 1.128, 16.452], [3.701, 5.998, 15.099], [6.981, 3.069, 19.782], [8.021, 9.226, 16.797], [7.739, 3.0, 14.01], [4.674, 6.3, 19.92], [8.803, 3.037, 23.395], [5.99, 6.536, 23.328], [0.742, 3.034, 23.338], [3.231, 4.783, 21.579], [8.985, 1.534, 13.02], [4.228, 9.663, 14.334], [5.165, 3.612, 15.898], [3.513, 9.897, 16.934], [5.16, 7.557, 17.348], [7.668, 6.537, 13.78], [3.047, 7.814, 14.199], [1.117, 7.094, 16.399], [1.021, 6.636, 14.597], [6.436, 1.909, 15.508], [3.85, 4.719, 17.822], [2.046, 4.741, 14.7], [6.631, 6.236, 15.161], [1.634, 8.297, 12.644], [7.148, 1.604, 17.596], [2.318, 2.775, 15.466], [10.19, 10.001, 19.131], [8.896, 7.947, 13.894], [10.487, 6.846, 12.709], [6.828, 6.34, 12.174]]}, "run_times": ["melt and quench of 2 cells with the learned potential PET-MAD, 64 runs (164 atoms): 2,304 to 6,166 s each on 4 vCPUs (AMD EPYC, Intel Xeon).", "r²SCAN relaxation, 128 runs (164 atoms): 111 to 1,505 s each on 16 vCPUs (AMD EPYC, Intel Xeon).", "HSE06 single point, 4 runs (164 atoms): 470 to 1,416 s each on 16 vCPUs (AMD EPYC, Intel Xeon)."]}